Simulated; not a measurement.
{"material": "amorphous SiO₂/largely crystalline HfO₂ with an oxide layer of 75% Mg and 25% Sc", "family": "dipole layers between amorphous silica and largely crystalline hafnia", "design": {"dopant": "Mg", "codopant": "Sc", "share": 25}, "added_cations_1e14_per_cm2": {"Mg": 5.44, "Sc": 1.81}, "method": "Learned potentials made this structure. NEP89 quenched the two films, and PET-MAD relaxed them, and then, with every mass set to 25 u, melted the middle of the stack at 5000 K, held it at 3200 K for 4.5 ps, cooled it to 1400 K in 9 ps and then to 100 K, and relaxed it. r²SCAN at 500 eV (PAW, Γ point, dipole correction) then relaxed it for up to 12 steps, towards 0.12 eV/Å. Atoms tagged 0 stayed where the potentials put them, and those tagged 2 moved as one body. The undoped stacks' and crystalline oxides' values were calculated beforehand in the DFT code, with the same PAW files. A threshold shift is the vacuum step of a blank, which is the same stack with a layer of HfO₂, less this stack's.", "check_against_measurements": "This method missed its check: for six elements, differences between mean shifts were 0.32 V off, where 0.25 was allowed and predicting no change gives 0.44. That supports a large change's direction, and not its size. The other quantities are unchecked. Measured with Sc alone, in other stacks: −0.05 V for a whole film of its oxide, with fixed charge taken out (Adachi et al., ECS Transactions 11(4), 157, 2007).", "limits": "There is no silicon channel, gate metal or fixed charge, and the layer was put at the interface by hand. The potentials have no explicit long-range electrostatics. PET-MAD's energies favour large dipoles more than r²SCAN's do, so it probably exaggerates differences between layers. The slab's free faces can set its gap. The melt's height is fixed by an assumed volume for each oxide, which the added thickness mostly repeats.", "note": "This is one small glass. Its step scatters from glass to glass by 0.6 to 1.2 V, depending on the layer, so only the mean of many is a prediction. A state's shares are as the DFT code divides it among the atoms, and another division would give other shares.", "zero_of_the_shifts": "The blank only adds HfO₂ to HfO₂, which should shift nothing, yet its vacuum step lies 0.26 ± 0.05 V from that of the stack with no layer, for an unknown cause. So the zero of these shifts is unsure by about that much, and those from the blank were mostly more negative than the measured ones.", "threshold_shift_of_all_cells_V": {"mean": -0.385, "standard_error": 0.079, "cells": 128, "mean_from_the_stack_with_no_layer": -0.121}, "r2SCAN": {"vacuum_step_hafnia_less_silica_eV": -1.68, "slab_gap_eV": 4.374, "highest_filled_state_shares": {"O": 0.95, "Si": 0.04, "Hf": 0.0, "Sc": 0.0, "Mg": 0.01}, "lowest_empty_state_shares": {"O": 0.4, "Si": 0.0, "Hf": 0.59, "Sc": 0.01, "Mg": 0.0}, "threshold_shift_V": -0.015, "largest_force_left_eV_per_angstrom": 0.088, "dopants": {"Mg": {"effective_coordination_number": 4.14, "oxygen_bond_angstrom": 2.043, "share_of_its_oxygens_on_Si": 0.71, "share_of_its_oxygens_on_Hf": 0.48}, "Sc": {"effective_coordination_number": 4.67, "oxygen_bond_angstrom": 2.064, "share_of_its_oxygens_on_Si": 0.6, "share_of_its_oxygens_on_Hf": 0.5}}, "Si_O_Si_bridges": 39, "oxygens_on_one_Si": 18, "O_O_bonds": 0}, "structure_from_the_learned_potentials": {"cell_angstrom": [10.5, 10.5, 28.0], "elements": "O O O O O Si Si O O O O O O O Si O O Si O O O Si Si Si Si O O Si O O O Si O Si O O O O O O O Si O O O Si O Si O O Si Si O O Si O Si O O Si Si O O O Si O Si O O Si O Si O O O O Hf Hf O Hf Hf O O O O O O O O Hf O O Hf Hf O Hf O Hf Hf O O O Hf O Hf Hf O Hf O Hf O O O O Hf O Hf Hf O Hf O Hf O Hf O O O O O O O O O O O O O O O Hf Hf Hf O O O Sc O O Sc O O O O O Mg Mg Mg Mg Mg O Mg", "tags": "00010000110000011110000101110100111110010010011010111110110100111001111021121221221111122221212221111121122211212212122211121112221211222121211211111111111111111", "positions_angstrom": [[8.595, 2.858, 5.279], [7.49, 2.323, 7.59], [4.572, 2.184, 7.874], [2.3, 7.852, 17.103], [8.938, 7.068, 8.531], [7.246, 3.088, 6.181], [4.482, 1.883, 6.285], [7.182, 4.684, 6.463], [7.381, 5.485, 15.508], [3.454, 0.794, 9.762], [0.291, 10.341, 7.944], [3.583, 8.041, 5.828], [9.866, 8.601, 6.238], [5.073, 6.066, 6.392], [10.054, 2.414, 5.882], [0.729, 5.111, 12.738], [3.57, 4.698, 9.738], [4.832, 1.586, 9.379], [9.682, 4.362, 14.651], [5.875, 2.416, 5.601], [7.478, 7.368, 6.429], [3.532, 6.531, 6.432], [8.811, 2.454, 8.512], [4.219, 8.409, 15.347], [6.568, 6.095, 6.966], [8.394, 3.55, 9.639], [1.935, 9.214, 10.386], [0.032, 5.665, 14.166], [2.935, 6.519, 7.952], [5.158, 2.802, 10.441], [10.207, 0.818, 5.544], [3.209, 9.513, 6.415], [2.993, 3.442, 12.113], [0.579, 8.929, 11.2], [0.457, 9.773, 12.544], [1.203, 6.004, 15.218], [9.057, 1.14, 9.431], [2.65, 5.409, 5.618], [6.499, 6.269, 8.587], [6.017, 0.456, 9.606], [4.184, 0.282, 6.04], [2.167, 3.931, 6.159], [1.227, 5.613, 10.001], [8.343, 9.506, 8.056], [10.048, 2.59, 7.492], [7.626, 6.98, 9.542], [6.305, 9.966, 12.079], [9.527, 10.202, 8.954], [0.416, 7.386, 11.595], [0.786, 3.398, 5.456], [4.093, 3.996, 11.104], [0.686, 0.242, 13.8], [9.843, 9.314, 10.243], [4.516, 8.956, 10.315], [1.441, 6.118, 11.572], [2.064, 4.099, 7.793], [3.237, 9.684, 9.596], [2.211, 0.854, 13.656], [1.741, 9.798, 5.82], [8.036, 4.308, 14.609], [8.673, 8.107, 7.262], [3.147, 9.31, 8.018], [2.91, 6.474, 12.007], [3.09, 9.575, 15.524], [6.603, 9.139, 13.483], [3.262, 2.797, 5.754], [2.335, 5.307, 8.864], [6.46, 7.569, 13.055], [7.047, 8.415, 10.068], [6.014, 9.582, 10.52], [7.957, 9.615, 14.222], [0.245, 10.005, 6.354], [4.002, 2.775, 22.654], [10.412, 4.533, 17.217], [5.286, 4.924, 11.749], [1.56, 2.774, 22.714], [8.96, 8.029, 18.512], [2.709, 4.523, 22.289], [9.21, 8.023, 20.7], [1.257, 9.577, 17.075], [0.121, 6.273, 21.19], [9.25, 9.778, 22.65], [10.266, 7.921, 16.936], [7.858, 9.807, 18.856], [2.577, 6.239, 18.982], [10.387, 9.849, 18.718], [5.363, 4.493, 17.097], [9.25, 2.778, 22.653], [6.808, 2.776, 22.707], [2.708, 1.023, 22.288], [6.489, 1.026, 20.889], [7.812, 2.95, 18.224], [7.955, 4.525, 22.281], [1.176, 2.899, 17.113], [1.56, 9.772, 22.713], [0.123, 2.775, 21.184], [9.212, 1.032, 20.696], [3.636, 1.048, 18.645], [3.388, 1.238, 15.257], [5.143, 9.696, 19.061], [9.506, 6.9, 13.962], [5.077, 2.682, 18.964], [2.709, 8.022, 22.29], [7.618, 2.866, 15.239], [1.14, 6.229, 17.451], [5.371, 6.276, 21.18], [6.485, 4.526, 20.89], [7.956, 8.024, 22.282], [7.893, 6.147, 18.437], [6.138, 2.595, 16.751], [3.962, 1.026, 20.702], [2.573, 4.752, 17.022], [6.809, 6.276, 22.706], [4.002, 9.778, 22.66], [3.695, 7.942, 18.645], [3.96, 8.029, 20.703], [3.908, 4.539, 18.576], [7.958, 1.026, 22.28], [1.237, 1.024, 20.898], [0.124, 9.773, 21.183], [10.345, 6.368, 19.073], [8.989, 1.132, 18.454], [2.556, 2.818, 18.643], [5.371, 2.775, 21.181], [10.312, 2.727, 19.086], [4.951, 8.127, 16.859], [4.032, 6.926, 14.692], [1.235, 4.526, 20.903], [1.562, 6.273, 22.721], [4.005, 6.276, 22.657], [2.614, 9.751, 18.708], [6.81, 9.776, 22.708], [7.596, 8.184, 16.883], [5.126, 6.352, 18.96], [9.206, 4.531, 20.698], [3.958, 4.529, 20.7], [9.25, 6.275, 22.661], [7.515, 0.82, 16.819], [1.237, 8.02, 20.901], [6.405, 9.75, 17.454], [5.371, 9.776, 21.184], [9.027, 4.472, 18.653], [10.107, 1.531, 16.818], [6.487, 8.026, 20.891], [7.892, 6.071, 10.834], [7.154, 4.174, 11.059], [5.36, 9.352, 14.572], [4.894, 0.821, 17.029], [6.434, 6.304, 17.064], [7.718, 4.514, 13.01], [2.117, 3.004, 15.212], [10.283, 1.58, 13.768], [2.211, 1.018, 16.939], [4.878, 2.5, 15.174], [9.237, 8.427, 15.191], [8.858, 1.272, 15.181], [4.688, 6.604, 12.714], [1.478, 2.86, 13.25], [8.035, 6.508, 12.734], [0.297, 9.873, 15.163], [2.972, 5.115, 15.14]]}, "structure_after_r2SCAN": {"cell_angstrom": [10.5, 10.5, 28.0], "elements": "O O O O O Si Si O O O O O O O Si O O Si O O O Si Si Si Si O O Si O O O Si O Si O O O O O O O Si O O O Si O Si O O Si Si O O Si O Si O O Si Si O O O Si O Si O O Si O Si O O O O Hf Hf O Hf Hf O O O O O O O O Hf O O Hf Hf O Hf O Hf Hf O O O Hf O Hf Hf O Hf O Hf O O O O Hf O Hf Hf O Hf O Hf O Hf O O O O O O O O O O O O O O O Hf Hf Hf O O O Sc O O Sc O O O O O Mg Mg Mg Mg Mg O Mg", "tags": "00010000110000011110000101110100111110010010011010111110110100111001111021121221221111122221212221111121122211212212122211121112221211222121211211111111111111111", "positions_angstrom": [[8.595, 2.858, 5.279], [7.49, 2.323, 7.59], [4.572, 2.184, 7.874], [2.523, 7.816, 16.796], [8.938, 7.068, 8.531], [7.246, 3.088, 6.181], [4.482, 1.883, 6.285], [7.182, 4.684, 6.463], [7.499, 5.476, 15.182], [3.453, 0.796, 9.776], [0.291, 10.341, 7.944], [3.583, 8.041, 5.828], [9.866, 8.601, 6.238], [5.073, 6.066, 6.392], [10.054, 2.414, 5.882], [0.763, 5.042, 12.565], [3.569, 4.693, 9.721], [4.822, 1.593, 9.365], [9.797, 4.308, 14.479], [5.875, 2.416, 5.601], [7.478, 7.368, 6.429], [3.532, 6.531, 6.432], [8.811, 2.454, 8.512], [4.368, 8.42, 15.107], [6.568, 6.095, 6.966], [8.451, 3.588, 9.595], [1.936, 9.169, 10.32], [0.12, 5.625, 13.994], [2.935, 6.519, 7.952], [5.172, 2.812, 10.416], [10.207, 0.818, 5.544], [3.209, 9.513, 6.415], [3.102, 3.5, 12.148], [0.579, 8.878, 11.116], [0.476, 9.707, 12.454], [1.365, 5.967, 14.946], [9.048, 1.139, 9.434], [2.65, 5.409, 5.618], [6.499, 6.269, 8.587], [6.006, 0.461, 9.512], [4.184, 0.282, 6.04], [2.167, 3.931, 6.159], [1.181, 5.588, 9.926], [8.343, 9.506, 8.056], [10.048, 2.59, 7.492], [7.626, 6.999, 9.526], [6.368, 10.088, 11.974], [9.527, 10.202, 8.954], [0.404, 7.346, 11.509], [0.786, 3.398, 5.456], [4.149, 4.035, 11.078], [0.799, 0.25, 13.608], [9.82, 9.28, 10.212], [4.526, 8.974, 10.334], [1.444, 6.106, 11.466], [2.064, 4.099, 7.793], [3.247, 9.686, 9.587], [2.319, 0.82, 13.396], [1.741, 9.798, 5.82], [8.159, 4.235, 14.392], [8.673, 8.107, 7.262], [3.147, 9.31, 8.018], [2.916, 6.482, 11.867], [3.229, 9.572, 15.254], [6.746, 9.219, 13.324], [3.262, 2.797, 5.754], [2.335, 5.307, 8.864], [6.56, 7.666, 12.879], [7.035, 8.436, 10.012], [6.031, 9.619, 10.452], [8.122, 9.692, 14.024], [0.245, 10.005, 6.354], [4.243, 2.744, 22.323], [10.627, 4.512, 16.926], [5.334, 5.003, 11.655], [1.801, 2.743, 22.384], [9.173, 7.993, 18.202], [2.95, 4.493, 21.958], [9.45, 7.992, 20.369], [1.466, 9.538, 16.802], [0.362, 6.242, 20.859], [9.491, 9.748, 22.32], [10.483, 7.889, 16.649], [8.063, 9.756, 18.532], [2.8, 6.193, 18.675], [10.604, 9.819, 18.436], [5.598, 4.482, 16.837], [9.49, 2.747, 22.322], [7.049, 2.745, 22.377], [2.949, 0.992, 21.957], [6.73, 0.995, 20.558], [8.023, 2.933, 17.948], [8.196, 4.494, 21.951], [1.341, 2.852, 16.862], [1.801, 9.741, 22.382], [0.364, 2.744, 20.853], [9.453, 1.001, 20.366], [3.833, 1.008, 18.329], [3.531, 1.244, 14.968], [5.364, 9.667, 18.74], [9.594, 6.856, 13.821], [5.307, 2.622, 18.617], [2.95, 7.991, 21.959], [7.738, 2.81, 15.011], [1.368, 6.194, 17.137], [5.612, 6.245, 20.849], [6.726, 4.495, 20.56], [8.197, 7.994, 21.951], [8.115, 6.124, 18.108], [6.281, 2.556, 16.52], [4.202, 0.995, 20.372], [2.806, 4.731, 16.682], [7.05, 6.245, 22.375], [4.243, 9.747, 22.329], [3.903, 7.908, 18.342], [4.201, 7.999, 20.372], [4.109, 4.516, 18.244], [8.199, 0.995, 21.949], [1.478, 0.994, 20.568], [0.365, 9.742, 20.853], [10.57, 6.34, 18.761], [9.172, 1.108, 18.157], [2.785, 2.803, 18.347], [5.612, 2.744, 20.85], [10.541, 2.699, 18.767], [5.132, 8.09, 16.579], [4.17, 6.978, 14.398], [1.476, 4.495, 20.572], [1.803, 6.242, 22.39], [4.246, 6.245, 22.326], [2.828, 9.709, 18.419], [7.051, 9.745, 22.377], [7.81, 8.157, 16.549], [5.358, 6.341, 18.647], [9.448, 4.501, 20.367], [4.199, 4.499, 20.369], [9.491, 6.244, 22.331], [7.682, 0.809, 16.563], [1.478, 7.989, 20.57], [6.603, 9.713, 17.124], [5.612, 9.746, 20.854], [9.238, 4.451, 18.341], [10.261, 1.52, 16.531], [6.728, 7.996, 20.56], [7.906, 6.1, 10.806], [7.171, 4.203, 10.94], [5.545, 9.425, 14.45], [5.06, 0.771, 16.703], [6.615, 6.288, 16.777], [7.837, 4.42, 12.81], [2.204, 2.946, 14.959], [10.388, 1.578, 13.529], [2.386, 0.991, 16.675], [4.974, 2.561, 14.952], [9.384, 8.434, 14.974], [8.967, 1.204, 14.917], [4.737, 6.741, 12.448], [1.479, 2.859, 13.062], [8.041, 6.458, 12.707], [0.424, 9.912, 14.983], [3.125, 5.032, 14.755]]}, "run_times": ["melt and quench of 2 cells with the learned potential PET-MAD, 64 runs (161 atoms): 1,972 to 5,791 s each on 4 vCPUs (AMD EPYC, Intel Xeon).", "r²SCAN relaxation, 128 runs (161 atoms): 85 to 767 s each on 16 vCPUs (AMD EPYC, Intel Xeon).", "HSE06 single point, 4 runs (161 atoms): 411 to 1,130 s each on 16 vCPUs (AMD EPYC, Intel Xeon)."]}